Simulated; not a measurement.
{"film": "Rh", "face": "Rh(211)", "precursor": "Rh(CH2CHCHCH2)Cp", "co_reactants": ["H2"], "abbreviations": {"CpH": "cyclopentadiene, C5H6", "Cp": "cyclopentadienyl, C5H5"}, "about": "A calculated cycle of thermal atomic layer deposition (ALD), in growth on one face of the film itself, so it says nothing of nucleation on another material. Its values are calculated, and use a measurement only where they say so. The precursor and the process may never have been tried, and volatility wasn't calculated. * marks an adsorbed species, (g) a gas and (s) a solid. Formulas show which atoms are joined, and no multiple bonds.", "caveat": "In rev-vdW-DF2's tests of this slab with Cl, CO and an adatom, a finer k-mesh than the energies' moved an energy of adsorption by up to 0.02 eV (1.3%), a wider cell (where the site was the same) by 0.006 eV (0.4%), and more held layers by 0.03 eV (1.7%), where the percentages are of those energies' mean size. The clean slab has no moment in rev-vdW-DF2, but r²SCAN+rVV10 has a magnetic state that is 2 meV an atom lower, which isn't used.", "series": ["Thermal ALD on Rh(211) with H2, in which the metal's precursor changes", "Thermal ALD on Rh(211) from Rh(CH2CHCHCH2)Cp, in which the co-reactant changes", "Thermal ALD from Rh(CH2CHCHCH2)Cp and H2, in which the film or its face changes"], "conditions": "Rh(CH2CHCHCH2)Cp at 10 Pa for 2 s, then H2 at 100 Pa for 10 s, each followed by 5 s in vacuum.", "method": {"slab": "The slab was cut from the crystal at rev-vdW-DF2's lattice (a = 3.811 Å), and is 8.4 Å thick, with its lowest 50% of atoms held. It has (111) terraces three atoms wide, between (100) steps.", "dft": "Plane-wave PAW DFT in our DFT code. Each adsorbed fragment and each step was calculated alone on a slab about 11 to 14 Å wide. Learned potentials proposed poses and paths, and rev-vdW-DF2 gave the structures and the adsorbates' harmonic vibrations. r²SCAN+rVV10, optB88-vdW and RPBE are single points on those. optB88-vdW is close kin to rev-vdW-DF2, so their agreement shows little. RPBE has no dispersion, and can leave a molecule unbound on those structures, which acts as a false barrier to its landing, so its kinetics means little for bulky precursors.", "network": "The steps were listed by rule: the loss of each ligand, the scissions of small fragments, chosen transfers of H and of ligands, and the ways to volatile products. A step outside that list may be faster. A metal complex or silane that any of our cycles doses is taken only in the pose in which it lands, even where a step makes it on the face. Some have a form that is lower by 0.2 to about 2 eV, so such a step can be far too slow. A larger ligand breaks down only by the one or two routes that a rough search with the learned potential PET-MAD found easiest, and takes H in one order. That choice matters: for one Ru precursor, adding other cycles' carbon fragments cut the growth 7 to 600 times, and the precursor's own deposition thousands of times.", "rates": "Harmonic transition-state theory, on the adsorbates' own modes less a saddle's lowest, with those under 50 cm⁻¹ raised to that, and ideal gases with their full entropy. There's no tunnelling, and equivalent paths count once. Diffusion and a molecule's landing in its adsorbed state are assumed to have no barrier. An atom joins or leaves a solid, with no barrier, as a bare adatom. On a flat face a lone one usually lies well above the solid, so the last ligand may leave more easily at a real step or island. A metal atom can also do so with one of the face's O, as at a kink, and in a further run with one halogen. Either can give etching, which may or may not be real. Where DFT's layers of a compound film's own elements, or of Al or Zn, gather into islands, atoms also pass straight between those and the solids, which can speed etching as well as growth, though a step's values are a lone adatom's. Other atoms first have to leave theirs.", "simulation": "Our own mean-field rate equations, with 15 sites a nm² and nothing fitted to measurements, ran from the clean face for up to 100 cycles. Residues can go on building up for thousands, so even a growth that isn't marked as still changing may later fall, or stop. By-products never return, one with a metal, Si or B but no C or H leaves no faster than its vapour pressure in that functional allows (where it isn't also a reactant, and the calculated solids and 100 Pa of O2 can make it up; RPBE's is often many powers of ten above the others', and can give false etching), and the face keeps its structure. In a cycle, residues stay on top and block the face, and a solid that their chemical potentials favour is only noted. The precursor was also run by itself, on the steps that all its cycles on this face share, and once more with its metal's carbides, nitrides, oxides and phosphides free to grow and one atomic layer of the film within reach. Any carbon of its own can also become graphite, with no barrier, in a third such run, and in no other. In those three its own O, and its N except on a nitride, are crowded as its other fragments are. No other solid has a surface of its own, so the model can miss the growth of an oxide that ends a real window. The cycles ended sooner only where they repeated exactly, or were very slow to integrate. Any others are marked as still changing if their deposit varied by over 5% plus 0.005 atoms a nm² in the last 30, unless they swing. A swing's mean can depend on the time steps. Bare foreign adatoms that are under 1e-20 a site name no solid, unless the face also holds islands of them, or bare carbon chains.", "crowding": "A fragment's binding weakens as in DFT's layers of it, or of one with the same two or more atoms other than H, and steeply beyond the densest, which a small cell can make too sharp for a large ligand. Any other, and NH3, is raised by the layer's spreading pressure times its van der Waals footprint, and if it's volatile by at most its binding. Any attraction in DFT's layers is left out, unless single atoms gather into islands. A gas with a calculated vapour pressure counts as volatile above 1e-4 Pa, a sharp switch that can itself start or stop the growth. Only this cycle's own layers lend their curves, so another cycle on this face may crowd the same fragment differently. A molecule that may lie on top of the layer takes almost no room, so one that evaporates slowly can pile up past a layer. A metal complex's saddle is raised as its reactants are, and any other by the mean of its two sides. There are no hydrogen bonds between unlike species, so NH3 and H2O are hindered too much. In 5678 of our rev-vdW-DF2 calculations of a fragment or a saddle in a layer of another, made after this rule was chosen, the mean rise was 0.52 eV, and 0.80 eV by this rule, whose mean error was 0.50 eV (77% of the rises' mean size). 40% of those layers were of O, CO, Cl or F, and 75% on pure metals. A full layer can jam, since a step's products need their whole size in it, which can give a false lack of growth. Growth can be very sensitive to those sizes: making one residue 7% smaller cut one cycle's a hundredfold, and giving fragments that differ only in H their own sizes, in place of one, moved some onsets by over 200 K, in several functionals alike. The model also assumes that H crowds only H, that bare metal atoms crowd only each other, that a co-reactant's own O, N, halogen, Si, B, Al or Zn species crowd only each other (but for O beside a halide or oxide precursor), and that all the rest crowd each other. In DFT's layers those groups do crowd each other. The assumption stands in for a real layer's defects and for reactions on top of it, so the groups' amounts can add up to more than a real face holds. One further run has a single group. Where a layer was calculated in two cells, and its lone fragment binds more strongly in the wider one than in the narrower, that gain is left out, as is any smaller repulsion."}, "checks_against_measurements": ["This model missed our pass mark against published processes (70% of each outcome right, and temperatures within 50 K, better than guessing their median and 75% in order). So did an earlier version, whose cases guided its changes. It ran at its own doses, on flat faces, and is fitted to no case, but wasn't built blind to any. Growth counted, self-limited or not, at any temperature that the paper tried, unless one foreign solid stayed favoured. The figures are rev-vdW-DF2's. Its new cases are too few for a pass. Of 6 processes that grew the metal, it grew it in 3, but all of those are just old cases with one more dose. In 6 that grew an oxide or a nitride, it grew no metal, but nothing else either. For 7 precursors, its temperatures of decomposition were a mean 219 K from the published ones (42% of the absolute temperature; +162 K with its sign), or 120 K (23%; +40 K) if their carbon can become graphite, against 85 K for guessing their median. Many of the published ones are only upper bounds, and one is disputed. On the old cases, which are no test of the changes, it grew the metal in 19 of the 24 that did (RPBE in 4, and rev-vdW-DF2 in 2 if every adsorbate crowds every other), and wrongly in 3 of the 11 that didn't. It was off by 78 K (16%; +58 K) in 18 lowest reported temperatures of growth, against 47 K for guessing, and by 267 K (50%; +255 K) in 8 of decomposition, or 126 K (24%; +37 K) with graphite, against 86 K. Temperatures outside 50 to 650 °C count as those ends, and without graphite 9 of the 15 precursors didn't decompose below 650 °C. Most of the processes that grew the metal burn the ligands of Ru, Rh or Ir, and none confirms the model's growth from a chloride, or of a silicide or an aluminide.", "Against the tabulated enthalpies of 26 whole reactions of 12 precursors (halides, carbonyls and RuO₄), for each molecule of precursor, the mean absolute error was 1.57 eV (47% of the mean size) in rev-vdW-DF2, 1.59 (47%) in r²SCAN+rVV10, 1.94 (57%) in optB88-vdW and 1.76 (52%) in RPBE. Every one was too far uphill in every method, so the methods' spread doesn't show this error. VASP repeated three of them in all but RPBE, and was a further 0.05 to 0.36 eV uphill (2% to 13% of the error). In rev-vdW-DF2, 93 differences between them of over 0.3 eV (5.1 on average) were 15% off, and 95% had the right sign. So rev-vdW-DF2 missed our pass mark (0.5 eV and 15%). For 3 that burn two precursors' ligands, the mean absolute error was 5.53 eV (8.9% of the mean size) in rev-vdW-DF2, 4.46 (7.1%) in r²SCAN+rVV10, 5.67 (9.1%) in optB88-vdW and 4.88 (7.8%) in RPBE. So rev-vdW-DF2 missed our pass mark (the same).", "Against 15 barriers of small molecules on Ru, Rh, Ir and NiAl, derived from measurements (three are those of functionals that match molecular beams, one of them RPBE), the mean absolute error was 0.41 eV (46% of the mean size) in rev-vdW-DF2, 0.50 (55%) in r²SCAN+rVV10, 0.35 (39%) in optB88-vdW and 0.16 (18%) in RPBE. On average rev-vdW-DF2 put the 7 from the gas 0.56 eV (77%) too low, the 5 splittings on the surface 0.29 eV (31%) too low and the 3 recombinations 0.28 eV (22%) too high. In rev-vdW-DF2, 29 differences between them of over 0.2 eV (0.87 on average) were 58% off, and 86% had the right sign. So rev-vdW-DF2 missed our pass mark (0.2 eV and 25%, with differences under 50% off and 85% right in sign). RPBE met it. Trends between faces are barely tested. No measured case had a halogen, a precursor or a large ligand, or was on Mo or a silicide.", "Against 9 binding energies of H, O and small molecules on Ru, Rh and Ir, derived from measurements, the mean absolute error was 0.33 eV (29% of the mean size) in rev-vdW-DF2, 0.49 (43%) in r²SCAN+rVV10, 0.33 (29%) in optB88-vdW and 0.29 (25%) in RPBE. In rev-vdW-DF2, all of them were too strong. RPBE's error is mostly that of NH₃ and two alkanes, which it binds too weakly or not at all. In rev-vdW-DF2, 7 differences between them of over 0.2 eV (0.61 on average) were 25% off, and 100% had the right sign. So rev-vdW-DF2 missed our pass mark (0.2 eV and 25%, with differences under 50% off and 85% right in sign). Trends between faces are barely tested. No measured case had a halogen, a precursor or a large ligand, or was on Mo or a compound."], "this_network": {"fragments": 49, "steps": {"with a saddle": 61, "with no saddle on their lowest proposed path": 2, "with an estimated top": 2}, "layers": 9}, "how_steps_are_given": "Each functional's list is the reaction energy and the barrier (electronic, in eV), and log10 of the rate constant per second at 200, 300 and 400 °C. All are for the bare face, and count from reactants that lie apart, so crowding changes them. A rate is the constant times each reactant's coverage, and a landing's is for one site at its dose's pressure. The bonds and the prefactor are rev-vdW-DF2's, and the prefactor goes with the electronic barrier at 300 °C. The lists of fastest steps rank only scissions, chosen transfers and desorption, and not additions or most other reverse steps, which may be faster.", "cycle": {"simulation": "rev-vdW-DF2's at 350 °C", "outcome": "self-limited growth", "its last cycle's balance for each Rh atom, to two figures, without traces but with side reactions, which an endless supply of gas can make huge": "Rh(CH2CHCHCH2)Cp(g) + 10 H2(g) → Rh(s) + 0.36 CH2CHCHCH2(g) + 0.3 C2H4(g) + 6.9 CH4(g)", "route": "One closed route along that cycle's net flows, for one unit of Rh. Others run beside it, so its net reaction needn't be the balance.", "net": {"reaction": "Rh(CH2CHCHCH2)Cp(g) + 25/2 H2(g) → Rh(s) + 9 CH4(g)", "electronic energy, and free energy at 200, 300 and 400 °C with each gas at 1 bar, in eV": {"rev-vdW-DF2": [-10.9, -6.87, -6.43, -5.95], "r²SCAN+rVV10": [-12.12, -8.1, -7.65, -7.17], "optB88-vdW": [-10.9, -6.88, -6.43, -5.95], "RPBE": [-11.78, -7.75, -7.31, -6.83]}, "agreement": "The functionals agree on the sign at 300 °C, where they differ by up to 1.22 eV, or 18% of its mean size.", "by_other_methods": {"about": "Enthalpy at 298 K, partly from measurement. The gases and the solid's free atoms are in each method, in Gaussians, with rev-vdW-DF2's vibrations. The atoms condense by their elements' measured enthalpies of sublimation (CRC Handbook, 2000), and a compound forms from its elements in rev-vdW-DF2. It has no spin–orbit coupling, whose lowering of a heavy atom would put deposition further downhill. No rate or simulation uses it. Against the tabulated enthalpies of 12 reductions of gaseous halides and oxides by H₂, the mean absolute error was 0.46 eV (20% of the mean size) in ωB97M-V, 0.55 (23%) in ωB97M(2) and 0.35 (15%) in CCSD(T). So ωB97M-V missed our pass mark (0.5 eV and 15%). On the 26 reactions by which the slabs' methods were checked, the mean absolute error was 0.72 eV (21% of the mean size) in ωB97M-V, 0.85 (25%) in ωB97M(2) and 0.32 (9.4%) in CCSD(T). On the 3 that burn ligands, the mean absolute error was 1.68 eV (2.7% of the mean size) in ωB97M-V, 1.68 (2.7%) in ωB97M(2) and 0.32 (2.1%) in CCSD(T) (on the 1 that gave a value). No scored case had Rh or Ir.", "enthalpy_at_25_°C_eV": {"CCSD(T)": -9.66, "ωB97M-V": -10.45, "ωB97M(2)": -9.74}}}, "doses": [{"dose": "Rh(CH2CHCHCH2)Cp", "sum": "Rh(CH2CHCHCH2)Cp(g) → Rh(s) + CCHCHCHC* + CHCHC* + 3 H2(g) + C*", "steps": [{"step": "Rh(CH2CHCHCH2)Cp(g) → Rh(CH2CHCHCH2)(Cp)*", "rev-vdW-DF2": [-3.84, 0.0, 3.7, 3.7, 3.7], "r²SCAN+rVV10": [-4.38, 0.0, 3.7, 3.7, 3.7], "optB88-vdW": [-3.79, 0.0, 3.7, 3.7, 3.7], "RPBE": [-1.25, 0.0, 3.7, 3.7, 3.7]}, {"step": "Rh(CH2CHCHCH2)(Cp)* → Rh(Cp)* + CH2CHCHCH2*", "note": "Its top is the highest of several saddles.", "rev-vdW-DF2": [-1.41, 0.08, 12.5, 12.6, 12.7], "r²SCAN+rVV10": [-1.5, 0.08, 12.4, 12.5, 12.6], "optB88-vdW": [-1.37, 0.09, 12.3, 12.4, 12.5], "RPBE": [-1.75, 0.06, 12.7, 12.7, 12.8], "bonds_at_the_saddle": "Rh–C 2.26 Å", "log10_prefactor": 13.3}, {"step": "Rh(Cp)* → Rh* + (Cp)*", "rev-vdW-DF2": [0.12, 0.44, 8.0, 8.8, 9.4], "r²SCAN+rVV10": [0.14, 0.46, 7.9, 8.7, 9.3], "optB88-vdW": [0.11, 0.43, 8.1, 8.9, 9.5], "RPBE": [0.16, 0.58, 6.6, 7.6, 8.4], "bonds_at_the_saddle": "Rh–C 2.90 Å", "log10_prefactor": 12.7}, {"step": "(Cp)* → cyclo[CCHCHCHCH]* + H*", "rev-vdW-DF2": [0.12, 0.76, 6.8, 8.0, 8.8], "r²SCAN+rVV10": [-0.07, 0.64, 8.1, 9.1, 9.7], "optB88-vdW": [0.25, 0.91, 5.2, 6.7, 7.7], "RPBE": [0.53, 1.18, 2.4, 4.4, 5.7], "bonds_at_the_saddle": "C–H 1.58 Å", "log10_prefactor": 14.7}, {"step": "cyclo[CCHCHCHCH]* → cyclo[CCCHCHCH]* + H*", "rev-vdW-DF2": [0.24, 0.83, 5.5, 6.8, 7.7], "r²SCAN+rVV10": [0.27, 0.91, 4.6, 6.1, 7.1], "optB88-vdW": [0.27, 0.9, 4.8, 6.2, 7.3], "RPBE": [0.31, 0.83, 5.5, 6.8, 7.8], "bonds_at_the_saddle": "C–H 1.57 Å", "log10_prefactor": 14.1}, {"step": "cyclo[CCCHCHCH]* → CCHCHCHC*", "rev-vdW-DF2": [-1.0, 0.44, 9.0, 9.8, 10.3], "r²SCAN+rVV10": [-1.07, 0.44, 9.1, 9.8, 10.4], "optB88-vdW": [-1.0, 0.48, 8.6, 9.4, 10.0], "RPBE": [-1.07, 0.36, 9.9, 10.5, 10.9], "bonds_at_the_saddle": "C–C 1.85 Å", "log10_prefactor": 13.7}, {"step": "CH2CHCHCH2* → CH2CHCCH2* + H*", "rev-vdW-DF2": [0.47, 0.96, 3.7, 5.2, 6.3], "r²SCAN+rVV10": [0.45, 0.99, 3.3, 4.9, 6.1], "optB88-vdW": [0.56, 1.02, 3.0, 4.7, 5.9], "RPBE": [0.91, 1.15, 1.6, 3.5, 4.9], "bonds_at_the_saddle": "C–H 1.64 Å", "log10_prefactor": 13.6}, {"step": "CH2CHCCH2* → CH2CHCCH* + H*", "rev-vdW-DF2": [-0.5, 0.35, 10.6, 11.1, 11.4], "r²SCAN+rVV10": [-0.63, 0.28, 11.4, 11.7, 11.9], "optB88-vdW": [-0.41, 0.48, 9.2, 9.9, 10.4], "RPBE": [-0.44, 0.43, 9.8, 10.4, 10.8], "bonds_at_the_saddle": "C–H 1.43 Å", "log10_prefactor": 14.1}, {"step": "CH2CHCCH* → CHCHCCH* + H*", "rev-vdW-DF2": [-0.03, 0.56, 8.4, 9.3, 9.9], "r²SCAN+rVV10": [-0.13, 0.59, 8.1, 9.0, 9.7], "optB88-vdW": [0.04, 0.59, 8.1, 9.0, 9.7], "RPBE": [0.07, 0.52, 8.8, 9.6, 10.2], "bonds_at_the_saddle": "C–H 1.59 Å", "log10_prefactor": 14.2}, {"step": "CHCHCCH* → CHCHC* + CH*", "rev-vdW-DF2": [-0.59, 0.63, 6.2, 7.3, 8.2], "r²SCAN+rVV10": [-0.68, 0.66, 5.9, 7.1, 7.9], "optB88-vdW": [-0.54, 0.62, 6.3, 7.4, 8.2], "RPBE": [-0.61, 0.57, 6.8, 7.8, 8.6], "bonds_at_the_saddle": "C–C 2.39 Å", "log10_prefactor": 12.9}, {"step": "CH* → C* + H*", "rev-vdW-DF2": [-0.16, 0.72, 6.8, 7.9, 8.7], "r²SCAN+rVV10": [-0.24, 0.72, 6.8, 7.9, 8.7], "optB88-vdW": [-0.09, 0.81, 5.8, 7.1, 8.0], "RPBE": [-0.11, 0.77, 6.2, 7.5, 8.3], "bonds_at_the_saddle": "C–H 1.37 Å", "log10_prefactor": 14.2}, {"step": "2 H* → H2*, with no saddle by assumption", "times": "3", "note": "Many starts of H2* fell apart as they relaxed on the learned potential PET-MAD, so the simulation lets it split and rejoin with no saddle, beside any path that has one. DFT didn't test that.", "reaction_energy_eV": {"rev-vdW-DF2": 0.54, "r²SCAN+rVV10": 0.6, "optB88-vdW": 0.52, "RPBE": 0.48}}, {"step": "H2* → H2(g)", "times": "3", "rev-vdW-DF2": [0.59, 0.59, 8.3, 9.3, 10.0], "r²SCAN+rVV10": [0.75, 0.75, 6.5, 7.8, 8.7], "optB88-vdW": [0.52, 0.52, 9.0, 9.8, 10.4], "RPBE": [0.38, 0.38, 10.5, 11.1, 11.5], "log10_prefactor": 14.4}, {"step": "Rh* → Rh(s)", "reaction_energy_eV": {"rev-vdW-DF2": -0.4, "r²SCAN+rVV10": -0.39, "optB88-vdW": -0.38, "RPBE": -0.34}}]}, {"dose": "H2", "sum": "CCHCHCHC* + CHCHC* + 31/2 H2(g) + C* → 9 CH4(g)", "steps": [{"step": "CCHCHCHC* → CHCHC* + CHC*", "rev-vdW-DF2": [-0.08, 1.17, 1.4, 3.5, 5.0], "r²SCAN+rVV10": [-0.24, 1.15, 1.6, 3.7, 5.1], "optB88-vdW": [-0.01, 1.24, 0.7, 2.9, 4.4], "RPBE": [-0.09, 1.22, 0.9, 3.0, 4.6], "bonds_at_the_saddle": "C–C 2.01 Å", "log10_prefactor": 13.8}, {"step": "CHCHC* → CHC* + CH*", "times": "2", "rev-vdW-DF2": [-0.37, 1.21, 0.7, 2.9, 4.4], "r²SCAN+rVV10": [-0.51, 1.26, 0.2, 2.5, 4.1], "optB88-vdW": [-0.24, 1.28, -0.1, 2.3, 3.9], "RPBE": [-0.22, 1.25, 0.3, 2.5, 4.1], "bonds_at_the_saddle": "C–C 1.70 Å", "log10_prefactor": 13.5}, {"step": "H2(g) → H2*", "times": "31/2", "rev-vdW-DF2": [-0.59, 0.0, 5.8, 5.7, 5.7], "r²SCAN+rVV10": [-0.75, 0.0, 5.8, 5.7, 5.7], "optB88-vdW": [-0.52, 0.0, 5.8, 5.7, 5.7], "RPBE": [-0.38, 0.0, 5.8, 5.7, 5.7]}, {"step": "CHC* → CH* + C*", "times": "3", "rev-vdW-DF2": [-0.02, 1.45, -1.7, 0.9, 2.8], "r²SCAN+rVV10": [-0.16, 1.52, -2.4, 0.3, 2.3], "optB88-vdW": [0.11, 1.52, -2.4, 0.3, 2.3], "RPBE": [0.09, 1.49, -2.1, 0.6, 2.5], "bonds_at_the_saddle": "C–C 1.91 Å", "log10_prefactor": 13.7}, {"step": "H2* → 2 H*, with no saddle by assumption", "times": "31/2", "note": "Many starts of H2* fell apart as they relaxed on the learned potential PET-MAD, so the simulation lets it split and rejoin with no saddle, beside any path that has one. DFT didn't test that.", "reaction_energy_eV": {"rev-vdW-DF2": -0.54, "r²SCAN+rVV10": -0.6, "optB88-vdW": -0.52, "RPBE": -0.48}}, {"step": "C* + H* → CH*", "times": "4", "rev-vdW-DF2": [0.16, 0.88, 4.0, 5.6, 6.7], "r²SCAN+rVV10": [0.24, 0.96, 3.1, 4.9, 6.1], "optB88-vdW": [0.09, 0.9, 3.7, 5.4, 6.5], "RPBE": [0.11, 0.88, 3.9, 5.5, 6.7], "bonds_at_the_saddle": "C–H 1.37 Å", "log10_prefactor": 13.3}, {"step": "CH* + H* → CH2*", "times": "9", "rev-vdW-DF2": [0.55, 0.77, 4.7, 6.1, 7.2], "r²SCAN+rVV10": [0.7, 0.88, 3.5, 5.2, 6.3], "optB88-vdW": [0.4, 0.73, 5.1, 6.5, 7.5], "RPBE": [0.29, 0.64, 6.1, 7.3, 8.2], "bonds_at_the_saddle": "C–H 1.49 Å", "log10_prefactor": 12.9}, {"step": "CH2* + H* → CH3*", "times": "9", "rev-vdW-DF2": [0.07, 0.48, 7.8, 8.7, 9.4], "r²SCAN+rVV10": [0.1, 0.51, 7.4, 8.4, 9.1], "optB88-vdW": [0.07, 0.49, 7.7, 8.6, 9.3], "RPBE": [0.03, 0.45, 8.0, 8.9, 9.6], "bonds_at_the_saddle": "C–H 1.68 Å", "log10_prefactor": 12.9}, {"step": "CH3* + H* → CH4*", "times": "9", "rev-vdW-DF2": [0.29, 0.75, 5.5, 6.9, 8.0], "r²SCAN+rVV10": [0.37, 0.85, 4.5, 6.1, 7.3], "optB88-vdW": [0.2, 0.73, 5.7, 7.2, 8.2], "RPBE": [0.08, 0.65, 6.6, 7.9, 8.8], "bonds_at_the_saddle": "C–H 1.56 Å", "log10_prefactor": 13.5}, {"step": "CH4* → CH4(g)", "times": "9", "rev-vdW-DF2": [0.24, 0.24, 11.2, 11.5, 11.7], "r²SCAN+rVV10": [0.36, 0.36, 9.9, 10.4, 10.8], "optB88-vdW": [0.25, 0.25, 11.1, 11.4, 11.6], "RPBE": [-0.14, 0.0, 13.0, 13.1, 13.1], "log10_prefactor": 13.6}]}]}, "competing_reactions": {"fastest_steps_of_each_reactant_and_ligand": {"Rh(CH2CHCHCH2)(Cp)*": [{"step": "Rh(CH2CHCHCH2)(Cp)* → Rh(Cp)* + CH2CHCHCH2*", "values": "as above"}, {"step": "Rh(CH2CHCHCH2)(Cp)* → Rh(CH2CHCHCH2)* + (Cp)*", "note": "Its lowest proposed path only rose, with no saddle, so the barrier is a lower bound for that path.", "rev-vdW-DF2": [-1.2, 0.13, 11.5, 11.8, 11.9], "r²SCAN+rVV10": [-1.19, 0.12, 11.6, 11.8, 12.0], "optB88-vdW": [-1.2, 0.11, 11.7, 11.9, 12.1], "RPBE": [-1.53, 0.04, 12.4, 12.5, 12.6], "log10_prefactor": 12.9}, {"step": "Rh(CH2CHCHCH2)(Cp)* → Rh(cyclo[CCHCHCHCH])(CH2CHCHCH2)* + H*", "rev-vdW-DF2": [-0.98, 0.51, 8.5, 9.2, 9.8], "r²SCAN+rVV10": [-1.06, 0.5, 8.5, 9.3, 9.8], "optB88-vdW": [-0.87, 0.61, 7.4, 8.3, 9.0], "RPBE": [-1.02, 0.59, 7.6, 8.5, 9.2], "bonds_at_the_saddle": "C–H 1.64 Å", "log10_prefactor": 13.7}, {"step": "Rh(CH2CHCHCH2)(Cp)* → Rh(CH2CHCHCH2)Cp(g)", "rev-vdW-DF2": [3.84, 3.84, -23.7, -16.5, -11.4], "r²SCAN+rVV10": [4.38, 4.38, -29.4, -21.2, -15.5], "optB88-vdW": [3.79, 3.79, -23.1, -16.0, -11.1], "RPBE": [1.25, 1.25, 3.9, 6.3, 7.9], "log10_prefactor": 17.3}], "H2*": [{"step": "H2* → 2 H*", "rev-vdW-DF2": [-0.54, 0.01, 13.0, 13.1, 13.1], "r²SCAN+rVV10": [-0.6, 0.0, 13.0, 13.1, 13.1], "optB88-vdW": [-0.52, 0.03, 13.0, 13.1, 13.1], "RPBE": [-0.48, 0.02, 13.0, 13.1, 13.1], "bonds_at_the_saddle": "H–H 1.06 Å", "log10_prefactor": 13.2}, {"step": "H2* → H2(g)", "values": "as above"}], "CH2CHCHCH2*": [{"step": "CH2CHCHCH2* → CH2CHCCH2* + H*", "values": "as above"}, {"step": "CH2CHCHCH2* → CH2CHCHCH2(g)", "rev-vdW-DF2": [2.88, 2.88, -12.6, -7.4, -3.7], "r²SCAN+rVV10": [3.29, 3.29, -17.0, -11.0, -6.8], "optB88-vdW": [2.79, 2.79, -11.6, -6.5, -3.0], "RPBE": [1.74, 1.74, -0.4, 2.7, 4.9], "log10_prefactor": 18.0}], "(Cp)*": [{"step": "(Cp)* → cyclo[CCHCHCHCH]* + H*", "values": "as above"}]}, "the_precursor_alone": {"about": "One dose and purge of the precursor on the clean face at 400 °C, in rev-vdW-DF2's simulation.", "gases_given_off_less_taken_up_per_nm2": {"H2(g)": 6.0, "Rh(CH2CHCHCH2)Cp(g)": -2.2, "CH2CHCHCH2(g)": 0.76, "C2H2(g)": 0.16}, "left_on_each_nm2": {"CHCHC*": 2.9, "C2*": 2.3, "C*": 0.83, "CCHCHCHC*": 0.43}, "one_of_its_routes": "Rh(CH2CHCHCH2)Cp(g) → Rh(s) + CH2CHCHCH2(g) + CCHCHCHC* + H2(g)", "steps": [{"step": "Rh(CH2CHCHCH2)Cp(g) → Rh(CH2CHCHCH2)(Cp)*", "values": "as above"}, {"step": "Rh(CH2CHCHCH2)(Cp)* → Rh(Cp)* + CH2CHCHCH2*", "values": "as above"}, {"step": "Rh(Cp)* → Rh* + (Cp)*", "values": "as above"}, {"step": "(Cp)* → cyclo[CCHCHCHCH]* + H*", "values": "as above"}, {"step": "cyclo[CCHCHCHCH]* → cyclo[CCCHCHCH]* + H*", "values": "as above"}, {"step": "cyclo[CCCHCHCH]* → CCHCHCHC*", "values": "as above"}, {"step": "CH2CHCHCH2* → CH2CHCHCH2(g)", "values": "as above"}, {"step": "2 H* → H2*, with no saddle by assumption", "values": "as above"}, {"step": "H2* → H2(g)", "values": "as above"}, {"step": "Rh* → Rh(s)", "values": "as above"}]}, "by_thermodynamics": {"about": "Each reactant's most favourable overall reaction by itself or with the film, whatever its rate, among the calculated solids and this network's gases, by rev-vdW-DF2's free energy at 300 °C.", "Rh(CH2CHCHCH2)Cp": {"reaction": "Rh(CH2CHCHCH2)Cp(g) → Rh(s) + 25/4 C(s) + 11/4 CH4(g)", "electronic energy, and free energy at 200, 300 and 400 °C with each gas at 1 bar, in eV": {"rev-vdW-DF2": [-4.74, -5.7, -5.88, -6.05], "r²SCAN+rVV10": [-4.87, -5.83, -6.01, -6.18], "optB88-vdW": [-4.88, -5.84, -6.02, -6.19], "RPBE": [-3.77, -4.73, -4.91, -5.08]}, "agreement": "The functionals agree on the sign at 300 °C, where they differ by up to 1.11 eV, or 19% of its mean size."}, "H2": "none"}, "decomposition_in_the_gas": {"method": "Single points in Gaussian bases in our DFT code, on PBE0-D3(BJ) structures, for the single steps that a search with the learned potential OrbMol-v2 found likeliest. Saddles have transition-state theory's rates, and bonds that break without one a ceiling, from rejoining at every collision. The rates are for 10 Pa of the vapour in 100 Pa of N2, and are forward ones alone, so less is lost where the products rejoin. Surfaces, chains and routes of several steps aren't counted, and can be far faster. Against 5 measured rates of silanes' and aluminium alkyls' eliminations at high pressure, the rates were off by a mean factor of 18.1 in ωB97M-V, 19.8 in PBE0-D3(BJ) and 86.0 in r²SCAN-D4. As free-energy barriers, in ωB97M-V, 8 differences between them of over 0.2 eV (0.68 on average) were 29% off, and 100% had the right sign. So ωB97M-V missed our pass mark (tenfold, with differences under 50% off and 85% right in sign). No transition metal's rate was checked, nor the slowing at low pressure. These rates aren't in the simulation.", "Rh(CH2CHCHCH2)Cp": {"fastest_at_400_°C": "Rh(CH2CHCHCH2)Cp → RhCp + CH2CHCHCH2", "doubts": ["Some of these results are doubtful; see the notes after them."], "log10 of a ceiling on the calculated channels' forward rate per second at 200, 300 and 400 °C": {"ωB97M-V": [-13.3, -7.4, -3.3], "PBE0-D3(BJ)": [-15.5, -9.2, -4.9], "r²SCAN-D4": [-17.8, -11.2, -6.5], "ωB97M(2)": [-20.0, -13.0, -8.1], "CCSD(T)": [-18.4, -11.7, -6.9]}, "notes_on_the_results": {"doubts": ["The fastest channel, Rh(CH2CHCHCH2)Cp → RhCp + CH2CHCHCH2, needs a change of spin, so its real rate may be lower by many powers of ten.", "ωB97M-V's energy of Rh(CH2CHCHCH2)Cp → RhCp + CH2CHCHCH2 is 47 kJ/mol below CCSD(T)'s 361 (both electronic), so the main value is unsure."]}}, "H2": {"fastest_at_400_°C": "H2 → 2 H", "log10 of a ceiling on the calculated channels' forward rate per second at 200, 300 and 400 °C": {"ωB97M-V": [-39.8, -31.6, -25.8], "PBE0-D3(BJ)": [-38.0, -30.1, -24.5], "r²SCAN-D4": [-39.4, -31.3, -25.6], "ωB97M(2)": [-39.8, -31.6, -25.8], "CCSD(T)": [-40.2, -31.9, -26.1]}}}}, "simulated_growth": {"about": "Simulated every 25 °C. Growth is the metal's atoms a nm² in the last cycle, and counts from 0.15. It's unlimited, as in chemical vapour deposition, if it's over 30 or if a dose of the precursor by itself still deposits over a quarter as much after 200 to 1,900 s of it, on the shared steps, which lack any traps or routes that this cycle's add. That deposit may then still be changing, by tenfold or more. What one reactant deposits otherwise is named at about that share, and etching is a net loss of the metal. Such rates assume an endless supply of gas. Self-limited growth needn't be saturated, since the cycle may clear the residues that stop a reactant by itself. A window is where growth is self-limited, the metal's share of the deposit is within 9 at.% of the film's, the precursor doesn't go on depositing with its residues, and no foreign solid is named. One is named only if it's favoured at the end of every dose (in unlimited growth, of the precursor's), among the elements and the incomplete set of compounds, nearly all binary, that were calculated. The face also has to hold over one atom a nm² of each of its foreign elements, even if only in whole ligands, so a solid may be favoured within a window too. Of several, the one that gains most for each of its atoms is named, though another may be more stable. Where the cycles swing, and no solid passes that test in all of them, one that passes it in over half of them is named. All four functionals put every checked deposition from a halide, a carbonyl or RuO4 too far uphill, by about half of its enthalpy's mean size, so a lack of growth, or etching, may be false even where they agree.", "doubt": "In the model all sites are alike, and each fragment and top has the best place that was found, so on this face every site can act as the step's edge, and the terraces have no paths of their own. As the precursor lands, a ligand already lets go of much of its hold on the metal, so its binding includes that, and its first barriers aren't those of the whole molecule. Whether a search finds such a form is partly chance, and can make similar precursors' binding differ by over 2 eV. The precursor's carbon has no sink in the model's main runs, so any that stays shuts the face, and limits the growth by assumption. A lack of deposition by the precursor alone, or a window's upper end, is therefore no sign that it's stable. In the other limit, if its carbon can also become graphite with no barrier, which may be too easy, the precursor alone first goes on depositing at 325 °C in rev-vdW-DF2. Only bare C atoms and chains become graphite, so any other fragments can jam the face, and delay that by over 100 K. ", "rev-vdW-DF2": {"outcomes": {"50 to 175 °C": "no growth of Rh", "200 to 250 °C": "no growth of Rh, with solid C favoured", "275 °C": "self-limited growth, with solid C favoured", "300 to 650 °C": "self-limited growth"}, "°C": [100, 150, 200, 250, 300, 350, 400], "Rh in a cycle": [0, 0, 0, 0, 2.1, 2.1, 2.0], "Rh from the precursor alone, with no sink for its carbon": [0, 0, 0, 0, 0, 0, 0], "Rh from the precursor alone, if its residues can form solids, and its carbon graphite, with no barrier": [0, 0.019, 0, 0, 0, 3.8, 3.8], "earlier_cycles_that_did_grow_where_the_last_doesn't,_if_ten_or_more": {"250 °C": 18}, "where_the_layer_swings_from_cycle_to_cycle_so_that_the_last_ones'_mean_is_given": "300 °C", "C left in broken ligands by its first dose": [19, 19, 19, 18, 17, 17, 16], "at_250_°C_where_the_cycles_give_no_growth": {"left_on_each_nm2": {"CHCHC*": 5.7}, "most_limiting_step": "CHCHC* → CHC* + CH*, in the dose and purge of H2. Its barrier on the bare face is 1.21 eV. Made ten times faster both ways, it raises the growth a few cycles later from 0.00016 to 0.0013, the most of 18 tried that pile up no residue. Over the last 20 of 200 more cycles the mean growth is 0.0021 with that haste, and 0.00016 without."}}, "r²SCAN+rVV10": {"outcomes": {"50 to 250 °C": "no growth of Rh", "275 to 650 °C": "self-limited growth"}, "°C": [100, 150, 200, 250, 300, 350, 400], "Rh in a cycle": [0, 0, 0, 0, 1.2, 2.2, 2.1], "Rh from the precursor alone, with no sink for its carbon": [0, 0, 0, 0, 0, 0, 0], "Rh from the precursor alone, if its residues can form solids, and its carbon graphite, with no barrier": [0, 0, 0.011, 0, 0, 0, 3.5], "where_the_layer_swings_from_cycle_to_cycle_so_that_the_last_ones'_mean_is_given": "325 °C", "C left in broken ligands by its first dose": [19, 19, 19, 18, 18, 17, 17], "at_250_°C_where_the_cycles_give_no_growth": {"left_on_each_nm2": {"CHCHC*": 5.7}, "most_limiting_step": "None was found within a few cycles, but making CHCHC* → CHC* + CH* ten times faster both ways helps later. Over the last 20 of 200 more cycles the mean growth is 5.8e-05 with that haste, and 5.8e-06 without. No other step was followed so long."}}, "optB88-vdW": {"outcomes": {"50 to 200 °C": "no growth of Rh", "225 °C": "no growth of Rh, with solid C favoured", "250 to 275 °C": "self-limited growth, with solid C favoured", "300 to 650 °C": "self-limited growth"}, "°C": [100, 150, 200, 250, 300, 350, 400], "Rh in a cycle": [0, 0, 0, 0.54, 2.7, 2.4, 2.2], "Rh from the precursor alone, with no sink for its carbon": [0, 0, 0, 0, 0, 0, 0.025], "Rh from the precursor alone, if its residues can form solids, and its carbon graphite, with no barrier": [0, 0, 0, 0, 0, 4.0, 3.9], "C left in broken ligands by its first dose": [19, 19, 19, 18, 18, 17, 16], "at_225_°C_where_the_cycles_give_no_growth": {"left_on_each_nm2": {"CHCHC*": 5.7}, "most_limiting_step": "None was found within a few cycles, but making CHCHC* → CHC* + CH* ten times faster both ways helps later. Over the last 20 of 200 more cycles the mean growth is 6.4e-05 with that haste, and 6.7e-06 without. No other step was followed so long."}}, "RPBE": {"outcomes": {"50 °C": "self-limited growth", "75 to 150 °C": "no growth of Rh", "175 to 650 °C": "self-limited growth"}, "°C": [100, 150, 200, 250, 300, 350, 400], "Rh in a cycle": [0.018, 0, 1.4, 2.1, 2.3, 2.1, 1.9], "Rh from the precursor alone, with no sink for its carbon": [0, 0, 0, 0, 0, 0, 0], "Rh from the precursor alone, if its residues can form solids, and its carbon graphite, with no barrier": [0.0058, 0.016, 0, 5.8, 5.8, 8.0, 5000], "still_changing_in_the_last_cycle": "50 and 125 °C", "earlier_cycles_that_did_grow_where_the_last_doesn't,_if_ten_or_more": {"75 °C": 13}, "C left in broken ligands by its first dose": [11, 14, 14, 12, 12, 12, 11]}, "rev-vdW-DF2, if every adsorbate crowds every other": {"50 °C": "self-limited growth", "75 °C": "no growth of Rh", "100 to 300 °C": "no growth of Rh, with solid C favoured", "325 to 650 °C": "self-limited growth, with solid C favoured"}}, "one_simulated_cycle": {"about": "Cycle 4 of rev-vdW-DF2's simulation at 350 °C, on each nm². Only the largest amounts are given.", "doses": [{"dose": "Rh(CH2CHCHCH2)Cp", "gases_given_off_less_taken_up": {"H2(g)": 5.2, "Rh(CH2CHCHCH2)Cp(g)": -2.1, "CH2CHCHCH2(g)": 0.74, "C2H2(g)": 0.023}, "left_after_its_purge": {"CHCHC*": 2.9, "C2*": 1.8, "C*": 0.78, "CCHCHCHC*": 0.7}}, {"dose": "H2", "gases_given_off_less_taken_up": {"H2(g)": -26, "CH4(g)": 14, "C2H4(g)": 0.61, "C2H2(g)": 0.021, "CpH(g)": 0.0067}, "left_after_its_purge": {"C*": 0.95}}]}, "simulated_window_up_to_400_°C": {"rev-vdW-DF2": "300 to 400 °C", "r²SCAN+rVV10": "275 to 400 °C", "optB88-vdW": "300 to 400 °C", "RPBE": "50 and 175 to 400 °C", "agreement": "All have one, and share 300 to 400 °C.", "rev-vdW-DF2, if every adsorbate crowds every other": "50 °C", "what the precursor's own deposition leaves of each window if its carbon can also become graphite with no barrier": {"rev-vdW-DF2": "300 °C", "r²SCAN+rVV10": "275 to 350 °C", "optB88-vdW": "300 to 325 °C", "RPBE": "50 and 175 to 225 °C"}, "caveat": "Within rev-vdW-DF2's window, a long dose of the precursor by itself favours solid C. It might go on decomposing on that solid, which the model can't show, so a real window may end far lower.", "solids_within_a_cycle": "At 350 °C rev-vdW-DF2 favours solid C after Rh(CH2CHCHCH2)Cp, by 1.11 eV an atom. The model keeps such atoms on top, for another dose to remove, so a real film may be less pure, or that solid.", "self-limited growth, without the window's other conditions": {"rev-vdW-DF2": "275 to 400 °C", "r²SCAN+rVV10": "275 to 400 °C", "optB88-vdW": "250 to 400 °C", "RPBE": "50 and 175 to 400 °C"}}}